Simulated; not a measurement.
{"property": "how strain changes a hop's barrier", "host": "β-Ga2O3", "formula": "Ga2O3", "defect": "an interstitial S", "symbol": "S_i", "method": "Plane-wave PAW DFT, in a supercell of 170 sites with one k-point away from Γ, Gaussian smearing of 0.01 eV and no symmetry, at 0 K and without vibrations, dispersion or spin–orbit coupling. The starts are the lowest form and the highest saddle of the lowest path for long-range travel that a search with elastic bands had found in r²SCAN, without strain and with an older build. r²SCAN relaxed the atoms to 0.005 eV/Å without strain, and to 0.01 at each strain of the series. The saddle, to twice those forces, came from a minimum-mode search that tested its curvature and order once but not its ends, and was mostly followed by relaxations across that mode and our own Newton steps along it. HSE06 and PBEsol each moved the atoms again, without strain. Each method has its own lattice and elastic constants, and its cutoff's middle is 570 eV in r²SCAN, 510 eV in HSE06 and 510 eV in PBEsol. Each relaxed cell was searched for lower electronic states. A strained one starts from the unstrained structure and magnetic order, so another form may come lower under strain. Dipoles come from the stress less the perfect supercell's, averaged over the defect's own symmetry. Charged formation energies have Kumagai and Oba's correction, with r²SCAN's static permittivity and its slope in the strain. Their dipoles take the band edge's own slope, in place of the program's estimated offset. A barrier is a plain difference of energies.", "known_error": "This kind missed its check against measurements. The main methods missed five measured migration volumes, all small, by 93% of their mean size on average. Only one was in a host with a gap, germanium, where r²SCAN has the right sign but over twice the size. No saddle's anisotropy was checked. A migration volume can depend on the supercell's size, mostly in oxides and Ge. In r²SCAN a larger supercell changed 13 of 77 migration volumes by over 10% and 0.5 Å³, with a median of 19% among those. Ten of them were among the 32 in oxides, and two among the five in Ge.", "definitions": "Strain and stress are positive in tension. The conventional cell's a lies along x and its b in the plane of x and y, and tensors are listed as xx, yy, zz, yz, xz and xy. The elastic dipole is minus the formation energy's slope in the strain, with the atoms' chemical potentials fixed. The relaxation volume is that energy's slope in the pressure, where 1 Å³ is 6.24 meV/GPa. It's the crystal's change of volume at a fixed number of sites. An atom's listed neighbours are only its nearest, and may leave out bonds that are over about a tenth longer. A charged defect's values depend on where its electrons go, and have the Fermi level tied to the valence band's top unless they name the conduction band. Where a strain splits either edge, dipoles and slopes take its mean. The barrier is the saddle's energy over the lowest form's, which needn't lie beside it, and leaves out the defect's formation. The migration dipole is the saddle's less the mean over the lowest form's orientations, and a positive migration volume means that pressure raises the barrier. Under biaxial strain the crystal is a film on the named plane with a free face, and under uniaxial stress a bar along the named direction with free sides, both by linear elasticity.", "notes": ["Another form lay within 0.15 eV of the lowest, and could fall below it under strain.", "This charge needn't be the stable one at a given Fermi level.", "The series changes the barrier by more than the margin at which the search met another saddle on this path. No such rival was strained, so at the larger strains this needn't be the barrier to travel.", "Without strain, one such path runs only along one line, or any equivalent one, and the search found none as low that spreads further."], "host_crystal": {"space_group": "C2/m", "a_b_c_Å": {"r²SCAN": [12.256, 3.04, 5.809], "HSE06": [12.279, 3.042, 5.808], "PBEsol": [12.279, 3.047, 5.81]}, "β_in_r²SCAN_degrees": 103.8, "volume_per_atom_Å3": {"r²SCAN": 10.51, "HSE06": 10.53, "PBEsol": 10.56}, "bulk_modulus_GPa": {"r²SCAN": 181, "HSE06": 181, "PBEsol": 168}, "elastic_constants_in_r²SCAN_GPa": {"C11": 243, "C12": 126, "C13": 138, "C15": -20, "C22": 355, "C23": 84, "C25": 13, "C33": 355, "C35": 9, "C44": 55, "C46": 19, "C55": 74, "C66": 99}, "band_gap_eV": {"r²SCAN": 3.02, "HSE06": 4.19, "PBEsol": 2.23}, "gap_under_pressure_meV_per_GPa": {"r²SCAN": 45.0, "HSE06": 46.3, "PBEsol": 45.6}}, "lowest_form": {"charge": 2, "net_spin_μB": 0, "structure_in_r²SCAN": {"point_group_within_0.1_Å": "1", "in_words": "One S lies between the sites, with 2 O at 1.62 to 1.73 Å and 1 Ga at 2.24 Å. One Ga lies between the sites, with 3 O at 1.81 to 1.89 Å, 1 O at 2.16 Å and 1 S at 2.24 Å. A site of Ga, which in the perfect crystal has 6 neighbours at a mean 2.00 Å, is empty, with 1 O at 1.94 Å and 5 O at 2.20 to 2.29 Å from its middle. The host's other largest moves are O by 0.57 Å, Ga by 0.43 Å, O by 0.38 Å and O by 0.36 Å.", "nearest_atoms_Å": ["Ga -0.77 -0.06 0.78", "S 0.75 0.11 -0.86", "O 1.96 0.10 0.21", "O 0.51 1.78 -1.19", "O -2.16 -0.05 -0.39", "O -0.17 -1.64 1.59", "O -0.19 1.56 1.58", "O 0.52 -1.91 -1.16", "O -2.28 -0.05 2.33", "Ga 3.63 -0.03 -0.74"]}, "Bader_charges_and_volumes_in_r²SCAN": "S +1.10 e and 11.7 Å³; Ga +1.86 e and 7.8 Å³; the perfect host's Ga +1.99 e and 7.7 Å³; the perfect host's O -1.33 e and 12.4 Å³", "elastic_dipole_eV": {"r²SCAN": [19.5, 26.3, 27.3, 0.1, -2.4, 0.8], "HSE06": [20.3, 27.2, 27.7, 0.1, -2.2, 1.1], "PBEsol": [17.1, 23.1, 25.3, 0.0, -2.1, 0.0]}, "relaxation_volume_Å3": {"r²SCAN": 20.8, "HSE06": 21.5, "PBEsol": 19.9}, "relaxation_volume_with_the_Fermi_level_at_the_conduction_band_Å3": {"r²SCAN": 35.2, "HSE06": 36.3, "PBEsol": 34.5}}, "saddle": {"charge": 2, "net_spin_μB": 0, "structure_in_r²SCAN": {"point_group_within_0.1_Å": "1", "in_words": "One S lies between the sites, with 2 O at 1.54 to 1.63 Å. One O has 1 S at 1.54 Å and 1 Ga at 1.96 Å, and lies 0.59 Å from a site of O, which in the perfect crystal has 3 neighbours at a mean 1.91 Å. The host's other largest moves are Ga by 0.81 Å, O by 0.45 Å, O by 0.32 Å and Ga by 0.30 Å.", "nearest_atoms_Å": ["O -0.08 -0.54 0.55", "S 0.08 0.54 -0.55", "O 1.67 0.83 -0.76", "Ga -0.92 -1.96 1.60", "Ga -1.24 -0.27 -2.26", "Ga -0.97 1.40 1.67", "O 0.40 -0.39 -3.09"]}, "Bader_charges_and_volumes_in_r²SCAN": "S +1.23 e and 11.7 Å³; O -1.36 e and 11.4 Å³", "elastic_dipole_eV": {"r²SCAN": [11.2, 20.0, 30.1, 2.7, 0.8, -5.9], "HSE06": [11.4, 20.7, 30.5, 2.4, 1.1, -5.9], "PBEsol": [9.9, 17.9, 27.5, 2.6, 0.4, -5.2]}, "relaxation_volume_Å3": {"r²SCAN": 16.6, "HSE06": 17.1, "PBEsol": 16.0}, "relaxation_volume_with_the_Fermi_level_at_the_conduction_band_Å3": {"r²SCAN": 31.1, "HSE06": 32.0, "PBEsol": 30.6}}, "hop": {"largest_moves_between_its_ends": "O by (-0.1, 0.8, 0.8) Å", "barrier_eV": {"r²SCAN": 0.88, "HSE06": 0.9, "PBEsol": 0.93}, "migration_dipole_eV": {"r²SCAN": [-8.3, -6.3, 2.8, 2.7, 3.2, -5.9], "HSE06": [-8.9, -6.5, 2.8, 2.4, 3.3, -5.9], "PBEsol": [-7.2, -5.2, 2.2, 2.6, 2.6, -5.2]}, "migration_volume_Å3": {"r²SCAN": -4.1, "HSE06": -4.3, "PBEsol": -3.9}, "slopes_of_the_barrier": {"meV_per_%_of_biaxial_strain": {"(0 0 1)": {"r²SCAN": 159, "HSE06": 166, "PBEsol": 134}}, "meV_per_%_of_strain_under_uniaxial_stress": {"[1 0 0]": {"r²SCAN": 63, "HSE06": 67, "PBEsol": 55}}}, "classical_rates_with_an_assumed_prefactor_of_1e13_per_s": {"at_400_°C": {"log10_of_hops_per_s": {"r²SCAN": 6.4, "HSE06": 6.3, "PBEsol": 6.0}, "factor_at_1_GPa_of_pressure": {"r²SCAN": 1.6, "HSE06": 1.6, "PBEsol": 1.5}, "range_of_the_methods_in_decades": 0.4}, "at_1000_°C": {"log10_of_hops_per_s": {"r²SCAN": 9.5, "HSE06": 9.4, "PBEsol": 9.3}, "factor_at_1_GPa_of_pressure": {"r²SCAN": 1.3, "HSE06": 1.3, "PBEsol": 1.2}, "range_of_the_methods_in_decades": 0.2}}}, "agreement_of_the_methods": "Each of the defect's volumes and slopes has 3 methods. Of the 7 that aren't close to zero, they agree on every sign, and their range is a median 8% of the largest size.", "series_in_r²SCAN": {"hydrostatic_pressure": {"volume_change_%": [-1.5, 0.0, 1.5], "pressure_GPa": [2.8, 0.0, -2.63], "lowest_form": {"mean_distance_from_S_to_its_2_nearest_O_Å": [1.682, 1.672, 1.663]}, "saddle": {"mean_distance_from_S_to_its_2_nearest_O_Å": [1.586, 1.585, 1.584]}, "barrier_eV": [0.809, 0.879, 0.948]}, "biaxial_strain_on_(0 0 1)": {"strain_%": [-2.0, -1.0, 0.0, 1.0, 2.0], "stress_GPa": [-6.97, -3.54, 0.0, 3.55, 7.05], "volume_change_per_unit_strain": 1.37, "lowest_form": {"mean_distance_from_S_to_its_2_nearest_O_Å": [1.715, 1.688, 1.672, 1.661, 1.653]}, "saddle": {"mean_distance_from_S_to_its_2_nearest_O_Å": [1.597, 1.587, 1.585, 1.584, 1.585]}, "barrier_eV": [0.562, 0.721, 0.879, 1.039, 1.2]}, "uniaxial_stress_along_[1 0 0]": {"strain_%": [-1.0, 0.0, 1.0], "stress_GPa": [-1.54, 0.0, 1.56], "volume_change_per_unit_strain": 0.38, "lowest_form": {"mean_distance_from_S_to_its_2_nearest_O_Å": [1.671, 1.672, 1.673]}, "saddle": {"mean_distance_from_S_to_its_2_nearest_O_Å": [1.584, 1.585, 1.586]}, "barrier_eV": [0.818, 0.879, 0.943]}}, "run_times": ["r²SCAN relaxation and search for lower states of the perfect supercell, in the DFT code (170 atoms): 139 s on 8 vCPUs (AMD EPYC).", "r²SCAN relaxation and search for lower states, in the DFT code (171 atoms): 289 s on 8 vCPUs (AMD EPYC 9755).", "r²SCAN relaxations and searches for lower states under strain of the perfect supercell, in the DFT code, 3 runs (170 atoms): 254 to 506 s each on 8 vCPUs (AMD EPYC).", "r²SCAN relaxations and searches for lower states under strain, in the DFT code (171 atoms): 2,437 s on 8 vCPUs (AMD EPYC 9755).", "r²SCAN saddle search and search for lower states, in the DFT code (171 atoms): 1,919 s on 8 vCPUs (Intel Xeon).", "r²SCAN saddle searches and searches for lower states under strain, in the DFT code (171 atoms): 10,840 s on 8 vCPUs (Intel Xeon).", "HSE06 relaxation and search for lower states of the perfect supercell, in the DFT code (170 atoms): 29 s on one H200.", "HSE06 relaxation and search for lower states, in the DFT code (171 atoms): 801 s on 16 vCPUs (AMD EPYC).", "HSE06 saddle search and search for lower states, in the DFT code (171 atoms): 2,884 s on 16 vCPUs (Intel Xeon).", "PBEsol relaxation and search for lower states of the perfect supercell, in the DFT code (170 atoms): 99 s on 8 vCPUs (AMD EPYC).", "PBEsol relaxation and search for lower states, in the DFT code (171 atoms): 483 s on 8 vCPUs (Intel Xeon).", "PBEsol saddle search and search for lower states, in the DFT code (171 atoms): 207 s on 8 vCPUs (Intel Xeon)."]}